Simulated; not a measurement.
{"formula": "La3Mg7Ir4", "space_group": "C2/m", "property": "orbital make-up of the electronic states", "method": {"name": "r²SCAN, with Löwdin's projections of the states", "program": "our DFT code", "known_error": "In our tests on 61 crystals, our DFT code and VASP agreed within 0.05 eV on a centre and 1 point on a share nine times in ten, but another choice of orbitals often changes a share by 10 to 60% of itself, and typically moves a centre by 0.1 eV, or by 0.3 for an early metal's d and 0.7 for a metal's p."}, "notes": ["Our DFT code projects the states on free atoms' orbitals, made orthogonal by Löwdin's method, and our own script averages over energy, so counts and shares are approximate.", "A shell's centre is the mean energy of the middle 80% of its filled states, over all its element's atoms, and its marks are the means around their 10% and 90% points. Its count includes its share of the bonds, so a formally empty shell has one too.", "Energies are from the Fermi level, and states are counted down to −12 eV, or −17 for La 5d. A shell may have gaps between its marks, so its centre is a mean and needn't be a level. Weight in a distant band can pull a mark far out, and the centre too.", "Densities of states are of both spins, and are converged to about 5%, except beside narrow peaks and in dips. Those at the Fermi level are averaged over about 0.1 eV, so beside a steep edge they take in its tail.", "The d shell of La is wide enough to take in part of the neighbours' states, so its weight in the filled states and at the Fermi level can be too high.", "The f shell of La is empty in the free atom, so its count is mixed in from other states, and its weight in the filled states and at the Fermi level depends much on the projection.", "These states are calculated without spin–orbit coupling, which would split Ir 5d."], "caution": "Some of these results are doubtful; see the notes after them.", "values": {"filled_shells": {"La 5d": {"electrons_per_atom": 2.5, "centre_eV": -2.51, "lower_mark_eV": -4.3, "upper_mark_eV": -0.5}, "La 4f": {"electrons_per_atom": 0.2, "centre_eV": -1.75, "lower_mark_eV": -3.0, "upper_mark_eV": -0.4}, "Ir 5d": {"electrons_per_atom": 8.5, "centre_eV": -2.32, "lower_mark_eV": -3.3, "upper_mark_eV": -1.5}}, "states_at_the_fermi_level_per_eV_per_atom": 0.39, "mean_states_per_eV_per_atom_in_ranges_from_the_fermi_level": {"−1.5 to 0 eV": 0.41, "−0.3 to 0 eV": 0.37, "0 to 0.3 eV": 0.44, "0 to 1.5 eV": 0.61}, "shares_at_the_fermi_level_percent": {"La 5d": 33, "Ir 5d": 20, "La 4f": 4, "the rest": 44}, "states_at_the_fermi_level_per_eV_per_atom_of_its_element": {"La 5d": 0.6, "La 4f": 0.07, "Ir 5d": 0.27}}, "structure": {"cell": {"a": 16.295, "b": 4.238, "c": 10.62, "beta": 124.62}, "sites": [["La", "2a", 0, 0, 0], ["La", "4i", 0.2991, 0, 0.2785], ["Mg", "2c", 0, 0, 0.5], ["Mg", "4i", 0.1704, 0, 0.428], ["Mg", "4i", 0.3201, 0, 0.9926], ["Mg", "4i", 0.4857, 0, 0.7131], ["Ir", "4i", 0.1059, 0, 0.8065], ["Ir", "4i", 0.333, 0, 0.7399]], "relaxed_in": "r²SCAN", "starting_structure": "a calculated one from the Alexandria database"}, "ground_state": {"method": "r²SCAN", "program": "our DFT code", "energy_above_hull_meV_per_atom": 35, "magnetic_order": "none"}, "notes_on_the_results": {"notes": ["Within 1.5 eV of the Fermi level the density of states, per eV and atom and averaged over about 0.1 eV, is highest (0.75) at +0.90 eV. Within 1.5 eV of the Fermi level it is lowest (0.36) at −1.25 eV.", "The rest of the states lies in shells that aren't named, such as most elements' outer s, or in no orbital, as between the atoms. At the Fermi level it is so large that the named shells are a poor description. Most metals' empty p shells aren't projected on, so their neighbours' counts and shares take in part of that weight."]}, "run_times": {"this_property": ["Our DFT code, r²SCAN single point with density of states (14 atoms, 9×9×9 k-mesh, 17×17×17 k-mesh for the density of states): 4.2 min on 16 vCPUs (AMD EPYC)."]}}